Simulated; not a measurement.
{"formula": "Bi10Mo3O24", "space_group": "C2", "property": "surface energy and band edges", "of": {"face": "(2 0 -1)", "terminations": ["O, with O at 0.24 Å and BiMo at 0.40 Å beneath it as cut", "Bi, with O at 0.35 Å and 2 O at 0.45 Å beneath it as cut"]}, "method": {"name": "r²SCAN on a slab", "program": "dft"}, "notes": ["The slab's two sides differ, so its energy and stress are their means, and any pair of numbers is in the order of the terminations.", "The slab is bare and stoichiometric. A learned potential (PET-OMat) chose its cut.", "The values leave out spin–orbit coupling.", "The remaining notes are on the crystal's structure and ground state.", "With spin–orbit coupling a gap in r²SCAN is usually too narrow, so it needn't be nearer the real one than the gap without."], "caution": "Some of these results are doubtful; see the notes after them.", "values": {"mean_surface_energy_J_per_m2": null, "ionisation_energy_eV": null, "electron_affinity_eV": null}, "structure": {"cell": {"a": 23.734, "b": 5.658, "c": 8.729, "beta": 95.89}, "sites": [["Bi", "4c", 0.0367, 0.0003, 0.324], ["Bi", "4c", 0.0759, 0.5, 0.5907], ["Bi", "4c", 0.1483, 0.4789, 0.2475], ["Bi", "4c", 0.1929, 0.9182, 0.5458], ["Bi", "4c", 0.2397, 0.4764, 0.8126], ["Mo", "2a", 0, 0.5169, 0], ["Mo", "4c", 0.1265, 0.9575, 0.9251], ["O", "2b", 0, 0.2047, 0.5], ["O", "2b", 0, 0.7186, 0.5], ["O", "4c", 0.0102, 0.3472, 0.8353], ["O", "4c", 0.06, 0.6987, 0.0512], ["O", "4c", 0.0757, 0.892, 0.7666], ["O", "4c", 0.1029, 0.2669, 0.405], ["O", "4c", 0.1086, 0.1364, 0.0813], ["O", "4c", 0.1084, 0.7557, 0.4247], ["O", "4c", 0.171, 0.7153, 0.9892], ["O", "4c", 0.1757, 0.1386, 0.8372], ["O", "4c", 0.1757, 0.5725, 0.6438], ["O", "4c", 0.222, 0.7493, 0.3478], ["O", "4c", 0.2231, 0.2642, 0.313]], "relaxed_in": "r²SCAN", "starting_structure": "a calculated one from the Materials Project", "slab": {"atoms": 111, "thickness_A": 22.1, "surface_cell": {"a": 5.66, "b": 14.27, "gamma": 78.6}}}, "ground_state": {"method": "r²SCAN", "program": "dft", "energy_above_hull_meV_per_atom": 0, "magnetic_order": "none"}, "notes_on_the_results": {"notes": ["As cut, the slab has an electric field inside, from a polar cut or from charge that passes between its sides, and it wasn't relaxed. Another termination of this face needn't have one. Such a field tilts a slab's levels, and makes its energy depend on its thickness. So its figures are unreliable, and none is given as a value.", "The cut breaks 7.6 Bi–O (2.17 to 2.46 Å) and 1.3 Mo–O (1.78 Å) bonds per nm², besides 6.3 Bi–O (2.70 to 2.90 Å) contacts, for the two new faces together.", "The remaining notes are on the crystal's structure and ground state.", "The ground state's band edges weren't searched for again with spin–orbit coupling, so its gap with that may be too wide.", "Without spin–orbit coupling, a wide gap in r²SCAN of an oxide of Bi is typically within about 10% of the measured edge of absorption."], "on_the_method": {"known_error": "None applies, since it gives no value."}}, "run_times": {"this_property": ["The learned potential PET-OMat, first guess at the structure, which DFT may not use (37 atoms): 12 s on 4 vCPUs (AMD EPYC).", "The learned potential PET-OMat, screening and relaxations of candidate slabs, 7 runs: from 11 s (at most 128 atoms) to 12 min (at most 128 atoms, 12 faces) on 16 vCPUs (AMD EPYC), summing to 35 min.", "r²SCAN single point, 19 runs: from 15 s (37 atoms, 6 k-points, cell with vacuum) to 10 min (111 atoms, 50 k-points, cell with vacuum) on 16 vCPUs, summing to 51 min.", "r²SCAN single point (222 atoms, 16 k-points, cell with vacuum): 12 min on 32 vCPUs (AMD EPYC).", "r²SCAN relaxation in a fixed cell, 2 runs (6 k-points, cell with vacuum): 35 s (37 atoms, 9 steps) and 61 s (74 atoms, 8 steps) on 16 vCPUs.", "r²SCAN single point with band energies (74 atoms, 12 k-points, bands at 29 k-points, cell with vacuum): 1.9 min on 16 vCPUs (AMD EPYC).", "r²SCAN single point with band energies, 2 runs (37 atoms, 15 k-points, bands at 1 k-point): 37 s each on 4 vCPUs (Intel Xeon).", "HSE06 single point with band energies (37 atoms, 15 k-points, bands at 4 k-points): 1.7 min on 16 vCPUs (AMD EPYC).", "HSE06 single point (37 atoms, 6 k-points, cell with vacuum): 13 min on 16 vCPUs (AMD EPYC).", "Together these used 34 vCPU-hours.", "These runs were for 6 cuts of its faces together."]}}